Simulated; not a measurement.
{"formula": "AgZn", "space_group": "Cmmm", "property": "Bader charges", "method": {"name": "r²SCAN, with Bader's analysis of the density", "program": "our DFT code", "known_error": "In our tests on over 100 crystals, our DFT code's and VASP's mean charges of an element differed by 0.01 e in the median, and by about 0.3 e at most, in perchlorates, where our DFT code's match a calculation with all the electrons."}, "notes": ["A Bader charge is not an oxidation state: in a salt it's usually smaller, and in an alloy it also counts how the atoms share the space.", "Our own script averages the atoms' charges, and gives any maximum of the density on a bond between two like atoms of a non-metal or metalloid to those atoms.", "Electrons between the atoms, as in an electride, count as an atom's unless the density has a maximum there."], "values": {"mean_charges_e": {"Ag": -0.28, "Zn": 0.28}, "mean_basin_volumes_Å3": {"Ag": 17.8, "Zn": 13.3}}, "structure": {"cell": {"a": 6.077, "b": 6.902, "c": 2.959}, "sites": [["Ag", "4i", 0, 0.2219, 0], ["Zn", "4h", 0.2806, 0, 0.5]], "relaxed_in": "r²SCAN", "starting_structure": "a calculated one from the Alexandria database"}, "ground_state": {"method": "r²SCAN", "program": "our DFT code", "energy_above_hull_meV_per_atom": 15, "magnetic_order": "none"}, "notes_on_the_results": {"notes": ["The remaining notes are on the crystal's structure and ground state.", "Another structure of this formula, one from the Materials Project in space group Pm, lies 6 meV per atom below the crystal."]}, "run_times": {"this_property": ["Our DFT code, r²SCAN single point with Bader charges (4 atoms, 3,388 k-points): 28 s on 4 vCPUs (AMD EPYC)."]}}